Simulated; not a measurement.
{"material": "amorphous Nb₀.₉Er₀.₁O₁.₇₅N₀.₄₄ on 4H-SiC", "family": "amorphous insulators on GaN and silicon carbide", "design": {"channel": "4H-SiC", "host": "Nb", "guest": "Er", "share": 0.1, "nitrogen": 0.2}, "what": "one cell of amorphous Nb₀.₉Er₀.₁O₁.₇₅N₀.₄₄", "formula": "Er3Nb29N14O56", "method": "Quenched from the melt with the learned potential PET-MAD, which also gave the vibrations, and relaxed with its cell in r²SCAN (our DFT code). The gap with vibrations is from one snapshot, so its difference from the gap at rest is noisy. A gap is at Γ. It passes over one filled level for every 20 anions, and up to as many empty ones that are spread over fewer than ten atoms. The optical permittivity is from r²SCAN in VASP.", "check_against_measurements": {"summary": "Barriers for holes were compared with 18 photoemission values from three groups, mostly of simple oxides on GaN. A change of insulator within one group's values was 0.63 eV off, against 1.03 eV for predicting no change, but among the metal oxides alone it was hardly better than predicting no change. Barriers for electrons failed the same check (1.6 eV off, no better than no change), and oxynitrides, the interface's own dipole and the other properties are unchecked.", "properties": {"barrier for holes": {"bar": "missed, with an error in a change of 0.63 eV, where 0.5 was allowed and predicting no change gives 1.03", "least_change_taken_as_resolved": "0.65 eV"}}, "failed": {"barrier for electrons": "an error in a change of 1.63 eV, against a bar of 0.50 and 1.60 for predicting no change"}}, "known_limit": "Against 12 measured cases on GaN and SiC, ten of this method's conduction edges were within about 0.8 eV, as often high as low. MgO's was about 3 eV too low, and that of an oxide of Al and Ti 1.5 eV too high. So a change in the barrier for electrons between insulators was no better than predicting none. Where our DFT code holds a lanthanide's 4f shell in the core, it uses pslibrary's PAW files with an added f projector. That projector was set by agreement with VASP, so a repeat in VASP isn't wholly independent.", "caveats": ["The learned potential treated Er as Y. DFT has Er with its 4f shell in the core, so the edges leave out any 4f levels.", "By our own rule, a cell is partly crystallised if its cations' strongest Bragg peak is over half a perfect crystal's. Glassy ones have 0.15 to 0.4 of it, and some lie between.", "The hybrid's gaps of these glasses can miss those of real films by about 2 eV either way. Silica's is 9.9 eV against a measured 8.9 (Afanas'ev and Stesmans, 2000), and MgO's barriers on GaN are 2.3 eV for holes and 0.1 for electrons, against a measured 1.2 and 2.8 (Supardan and colleagues, 2019)."], "quench_ps": 13.8, "partly_crystallised": false, "gap_ev": {"r2scan": 2.788, "hse06": 3.625, "dielectric_dependent_pbe0": 4.131, "dielectric_dependent_pbe0_with_vibrations": 3.637}, "cations": {"Er": {"anions_around": 6.333, "median_bond_angstrom": 2.261}, "Nb": {"anions_around": 5.414, "median_bond_angstrom": 1.961}}, "largest_force_left_ev_angstrom": 0.26, "structure_from_learned_potential": {"lattice_angstrom": [[12.196, 0.0, 0.0], [0.0, 12.196, 0.0], [0.0, 0.0, 12.196]], "sites_fractional": [["O", 0.9676, 0.4836, 0.872], ["O", 0.9545, 0.3105, 0.6655], ["O", 0.3225, 0.0827, 0.9822], ["O", 0.8826, 0.6693, 0.5316], ["Nb", 0.1777, 0.1678, 0.508], ["Nb", 0.1116, 0.7169, 0.9425], ["N", 0.7258, 0.6315, 0.3486], ["Nb", 0.0832, 0.0249, 0.1564], ["O", 0.7447, 0.6378, 0.0776], ["N", 0.2058, 0.7089, 0.8236], ["Nb", 0.2408, 0.2653, 0.2284], ["O", 0.4225, 0.207, 0.228], ["Nb", 0.2633, 0.583, 0.7556], ["O", 0.4921, 0.7091, 0.2782], ["N", 0.1931, 0.3134, 0.0645], ["Nb", 0.1094, 0.322, 0.6812], ["Nb", 0.8348, 0.7421, 0.9794], ["Nb", 0.199, 0.8772, 0.4109], ["N", 0.4239, 0.3782, 0.0492], ["Nb", 0.0774, 0.4213, 0.9798], ["O", 0.2056, 0.0124, 0.4807], ["O", 0.5382, 0.4551, 0.3494], ["O", 0.0141, 0.1269, 0.2311], ["Er", 0.107, 0.7172, 0.2075], ["O", 0.0247, 0.5381, 0.4567], ["O", 0.78, 0.65, 0.8647], ["O", 0.3348, 0.2636, 0.8814], ["O", 0.117, 0.5738, 0.0073], ["N", 0.4258, 0.9199, 0.1321], ["N", 0.813, 0.2098, 0.4986], ["O", 0.9406, 0.9523, 0.1153], ["N", 0.5258, 0.7448, 0.0443], ["N", 0.239, 0.0983, 0.1932], ["Nb", 0.5248, 0.278, 0.6691], ["N", 0.093, 0.7931, 0.478], ["O", 0.3903, 0.6341, 0.6784], ["O", 0.5504, 0.2864, 0.8545], ["O", 0.4346, 0.3902, 0.714], ["O", 0.1136, 0.9121, 0.2728], ["N", 0.1744, 0.1844, 0.6653], ["Nb", 0.4433, 0.3942, 0.8924], ["Nb", 0.385, 0.765, 0.1797], ["Nb", 0.4551, 0.171, 0.3947], ["Er", 0.202, 0.4646, 0.3968], ["O", 0.6018, 0.1469, 0.3278], ["O", 0.539, 0.9559, 0.9111], ["O", 0.1096, 0.0896, 0.0115], ["Nb", 0.3736, 0.6702, 0.5276], ["O", 0.948, 0.7192, 0.3131], ["Nb", 0.2007, 0.2076, 0.9552], ["Nb", 0.0523, 0.6617, 0.5507], ["O", 0.9351, 0.7085, 0.0999], ["O", 0.106, 0.5388, 0.2537], ["O", 0.2713, 0.7862, 0.2866], ["O", 0.6821, 0.2982, 0.6722], ["O", 0.2925, 0.2203, 0.3991], ["O", 0.3343, 0.5123, 0.8706], ["O", 0.8843, 0.5232, 0.27], ["Nb", 0.9073, 0.1701, 0.3786], ["Nb", 0.8536, 0.5633, 0.4283], ["O", 0.4975, 0.2629, 0.5149], ["O", 0.4302, 0.037, 0.4287], ["O", 0.0986, 0.2954, 0.8704], ["Er", 0.4706, 0.1264, 0.8813], ["O", 0.8545, 0.0181, 0.3412], ["O", 0.7925, 0.4393, 0.4869], ["O", 0.3401, 0.5752, 0.4173], ["O", 0.5433, 0.5383, 0.1602], ["Nb", 0.8915, 0.5743, 0.7791], ["O", 0.4787, 0.1415, 0.706], ["O", 0.819, 0.4852, 0.693], ["O", 0.9658, 0.7551, 0.8909], ["O", 0.9075, 0.3106, 0.309], ["O", 0.0049, 0.6486, 0.7008], ["O", 0.7692, 0.831, 0.2205], ["O", 0.331, 0.396, 0.2631], ["Nb", 0.6344, 0.1635, 0.1789], ["O", 0.6522, 0.9847, 0.1535], ["N", 0.9767, 0.391, 0.0823], ["Nb", 0.8152, 0.9928, 0.1968], ["N", 0.7848, 0.1448, 0.167], ["Nb", 0.8273, 0.6951, 0.2301], ["O", 0.6142, 0.3172, 0.1688], ["O", 0.5246, 0.1246, 0.0604], ["O", 0.1405, 0.8164, 0.0517], ["O", 0.5288, 0.655, 0.4982], ["O", 0.7372, 0.8546, 0.9896], ["Nb", 0.569, 0.5992, 0.3584], ["Nb", 0.5939, 0.6076, 0.0354], ["Nb", 0.3777, 0.0701, 0.1256], ["Nb", 0.8124, 0.3236, 0.5957], ["O", 0.1653, 0.4597, 0.7395], ["Nb", 0.9961, 0.4178, 0.2346], ["O", 0.5563, 0.5175, 0.9197], ["O", 0.3025, 0.6714, 0.1071], ["N", 0.0347, 0.1609, 0.4612], ["O", 0.2031, 0.6165, 0.5833], ["O", 0.1556, 0.3515, 0.5359], ["Nb", 0.5724, 0.8998, 0.042], ["O", 0.3241, 0.8099, 0.4959], ["Nb", 0.4758, 0.3896, 0.1877], ["N", 0.1217, 0.3269, 0.2931]]}, "structure_after_r2scan": {"lattice_angstrom": [[12.185, -0.657, -0.077], [-0.657, 11.187, -0.055], [-0.077, -0.055, 12.467]], "sites_fractional": [["O", 0.9638, 0.465, 0.8614], ["O", 0.9465, 0.2953, 0.6763], ["O", 0.3258, 0.0569, 0.9916], ["O", 0.9045, 0.721, 0.5489], ["Nb", 0.1696, 0.189, 0.5072], ["Nb", 0.1419, 0.7171, 0.9778], ["N", 0.7263, 0.623, 0.3766], ["Nb", 0.0964, 0.0124, 0.1287], ["O", 0.7524, 0.5984, 0.0594], ["N", 0.2304, 0.7263, 0.8589], ["Nb", 0.2495, 0.3207, 0.1875], ["O", 0.4059, 0.2467, 0.2288], ["Nb", 0.2788, 0.607, 0.7676], ["O", 0.4803, 0.7066, 0.2926], ["N", 0.202, 0.3419, 0.0388], ["Nb", 0.1002, 0.311, 0.7025], ["Nb", 0.8493, 0.7449, 0.9984], ["Nb", 0.2361, 0.911, 0.3954], ["N", 0.5011, 0.4323, 0.0387], ["Nb", 0.056, 0.3944, 0.9682], ["O", 0.2864, 0.0722, 0.4766], ["O", 0.5192, 0.4475, 0.3591], ["O", 0.965, 0.0579, 0.1747], ["Er", 0.0837, 0.7326, 0.2299], ["O", 0.0478, 0.5872, 0.4765], ["O", 0.8044, 0.6727, 0.8558], ["O", 0.3525, 0.2566, 0.8939], ["O", 0.1077, 0.5537, 0.0083], ["N", 0.424, 0.9062, 0.1429], ["N", 0.8204, 0.1801, 0.5043], ["O", 0.8618, 0.9041, 0.0422], ["N", 0.4823, 0.7008, 0.068], ["N", 0.2266, 0.1388, 0.14], ["Nb", 0.5247, 0.2571, 0.6653], ["N", 0.1248, 0.8521, 0.4869], ["O", 0.4078, 0.667, 0.6916], ["O", 0.5657, 0.2881, 0.8449], ["O", 0.4481, 0.3828, 0.7079], ["O", 0.1296, 0.9354, 0.2715], ["N", 0.1616, 0.1752, 0.6599], ["Nb", 0.4706, 0.4095, 0.8732], ["Nb", 0.3753, 0.748, 0.1835], ["Nb", 0.3986, 0.175, 0.3908], ["Er", 0.1718, 0.4733, 0.4071], ["O", 0.544, 0.1196, 0.324], ["O", 0.5205, 0.937, 0.9183], ["O", 0.0961, 0.068, 0.9803], ["Nb", 0.3809, 0.6971, 0.5418], ["O", 0.9254, 0.6934, 0.3218], ["Nb", 0.2175, 0.191, 0.9681], ["Nb", 0.0767, 0.7168, 0.5729], ["O", 0.9272, 0.6943, 0.1247], ["O", 0.075, 0.5436, 0.2656], ["O", 0.2619, 0.7729, 0.3013], ["O", 0.6797, 0.2954, 0.6456], ["O", 0.2937, 0.2847, 0.4067], ["O", 0.349, 0.5087, 0.8618], ["O", 0.8516, 0.4844, 0.2362], ["Nb", 0.8965, 0.128, 0.3867], ["Nb", 0.8704, 0.6095, 0.4453], ["O", 0.4821, 0.2225, 0.5163], ["O", 0.3409, 0.0347, 0.2959], ["O", 0.1058, 0.2721, 0.8619], ["Er", 0.4725, 0.1173, 0.8918], ["O", 0.8632, 0.955, 0.3389], ["O", 0.8481, 0.4385, 0.4786], ["O", 0.3222, 0.5763, 0.4533], ["O", 0.6122, 0.5621, 0.1969], ["Nb", 0.9089, 0.591, 0.7843], ["O", 0.4712, 0.1135, 0.7195], ["O", 0.8374, 0.5017, 0.6808], ["O", 0.992, 0.7274, 0.9278], ["O", 0.9292, 0.285, 0.3229], ["O", 0.0233, 0.6918, 0.7172], ["O", 0.7516, 0.795, 0.2054], ["O", 0.3584, 0.4606, 0.2096], ["Nb", 0.6347, 0.1466, 0.209], ["O", 0.6598, 0.9823, 0.1266], ["N", 0.9631, 0.3422, 0.076], ["Nb", 0.8155, 0.9637, 0.1953], ["N", 0.7771, 0.1221, 0.2503], ["Nb", 0.7908, 0.6321, 0.2197], ["O", 0.6303, 0.313, 0.1963], ["O", 0.5167, 0.1336, 0.0796], ["O", 0.109, 0.8535, 0.0781], ["O", 0.5325, 0.6716, 0.5079], ["O", 0.6716, 0.7737, 0.987], ["Nb", 0.5665, 0.6084, 0.3742], ["Nb", 0.5913, 0.5979, 0.0237], ["Nb", 0.3801, 0.0713, 0.1413], ["Nb", 0.8228, 0.3214, 0.5864], ["O", 0.1715, 0.4732, 0.7313], ["Nb", 0.9813, 0.3969, 0.2224], ["O", 0.5737, 0.5536, 0.8766], ["O", 0.2422, 0.7018, 0.1059], ["N", 0.0454, 0.118, 0.4388], ["O", 0.2206, 0.6796, 0.6167], ["O", 0.129, 0.3531, 0.5386], ["Nb", 0.5616, 0.868, 0.0382], ["O", 0.3558, 0.8449, 0.488], ["Nb", 0.5092, 0.4116, 0.1934], ["N", 0.1326, 0.3384, 0.2696]]}, "run_times": ["r²SCAN and HSE06 on the channel's crystal in our DFT code (8 atoms): 8 s on 16 vCPUs (Intel Xeon).", "melt, quench and vibrations of the glass with PET-MAD, 6 runs (102 atoms): 1,256 to 2,113 s each on 4 vCPUs (AMD EPYC).", "r²SCAN relaxation of the glass in our DFT code, 6 runs (102 atoms): 345 to 819 s each on 16 vCPUs (Intel Xeon).", "levels of the glass in our DFT code, once with HSE06 and twice with dielectric-dependent PBE0, 6 runs (102 atoms): 449 to 739 s each on 16 vCPUs (Intel Xeon).", "melt and quench of the insulator on the channel with PET-MAD, 10 runs (274 atoms): 526 to 1,353 s each on 16 vCPUs (AMD EPYC, Intel Xeon).", "r²SCAN relaxation of the stack in our DFT code, 10 runs (370 atoms): 293 to 1,108 s each on 16 vCPUs (Intel Xeon)."]}